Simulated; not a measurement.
{"property": "capture of carriers at a defect's level", "host": "Hf₀.₅Zr₀.₅O₂ in hafnia's polar orthorhombic form, with Hf and Zr in alternate (001) planes", "formula": "HfZrO4", "space_group": "Pc", "defect": "a vacancy of Zr", "symbol": "v_Zr", "level": "(0/-1)", "series": ["Capture at the levels of v_Zr in Hf₀.₅Zr₀.₅O₂ in hafnia's polar orthorhombic form, with Hf and Zr in alternate (001) planes", "Capture at the (0/-1) level of v_Zr in Hf₀.₅Zr₀.₅O₂ in hafnia's polar orthorhombic form, with Hf and Zr in alternate (001) planes, alone and with a neighbouring defect", "Capture at the (0/-1) level of defects on a site of Zr in Hf₀.₅Zr₀.₅O₂ in hafnia's polar orthorhombic form, with Hf and Zr in alternate (001) planes", "Capture at the (0/-1) level of a vacancy on a cation's site, in several hosts"], "method": "Every value is calculated by DFT, and not measured, in our plane-wave PAW DFT code. Each is under its method's name: the screened hybrid HSE06; DD-r²SCAN, which is r²SCAN with a share of 1/ε∞ = 0.205 of unscreened exact exchange; the middle-range hybrid HISS; or plain r²SCAN, whose gap is too narrow. The cell has 144 sites, on r²SCAN's lattice, with one mean-value k-point and smooth cutoffs centred on 510 eV (HSE06 and HISS) and 540 eV (DD-r²SCAN and r²SCAN). Each charge's start came from a search of many sites, shapes and spins in r²SCAN and HSE06, on an earlier build. HSE06 relaxed those starts. To find two states that a downhill path joins, one charge's structure is then given the other charge and relaxed. Each method relaxed both states at those spins, and followed each along the line through the minima, with closed shells kept unpolarised. Lower electronic states were searched for at both minima's structures, and not at the other points. The points take a looser SCF tolerance than the default, which moved a test's energy by under 0.2 meV. Where the carrier leaves its orbital on the defect, the difference of the two curves is extended as a straight line. Levels have Kumagai and Oba's correction (Phys. Rev. B 89, 195205), and count from that method's own band edges. The ions beyond the cell are added, as a second vibration that a point charge displaces, to the relaxation energies, Huang–Rhys factors, light, barriers and cross-sections. Cross-sections follow Alkauskas, Yan and Van de Walle (Phys. Rev. B 90, 075202), on each method's anharmonic curves. All take HSE06's electron–phonon coupling with the bands within 26 meV of the edge, uncorrected for the cell's charge, and a point charge's Sommerfeld factor at HSE06's harmonic mean mass. That analysis is by our own code. There is no spin–orbit coupling, dispersion term, vibrational entropy or narrowing of the gap by vibrations.", "lab_check": {"result": "This kind missed most of the marks that were set before it was compared with measurements. Only its levels passed. The figures are HSE06's, mostly for Si, Ge and GaN, and no gate oxide or silicon nitride was checked.", "levels": "Passed in HSE06 and DD-r²SCAN, and missed in the other two. 55 of 57 were found, and missed by 0.13 eV on average (10% of the gap), and by up to 0.67. DD-r²SCAN's missed by 0.13, HISS's by 0.18 and r²SCAN's by 0.28. Differences within a host missed by 0.14 eV, which is 90% of their mean size, though those over 0.2 eV had the right sign in 93% of pairs. The only three in oxides (Ga₂O₃ and ZnO) were all about 0.4 eV too shallow (34 to 71% of their depth). HSE06's gaps of GaN and AlN are 8% too narrow, and the other hybrids' 5 to 16% too wide. Oxides' gaps may be further off.", "relaxation_energies": "Missed. 20 were too large by 0.17 eV on average (53% of the measured mean), as an offset and not a factor, and the other hybrids' were larger still. In GaN about 0.07 eV of that comes from how the measured ones are defined. Changes within a host were good to 28%, and those over 0.1 eV had the right sign in 96% of pairs. Ten phonon energies were 37% too low, largely as they leave out the ions beyond the cell.", "light": "Missed. All 16 energies were too low, by 0.45 eV on average (17%; DD-r²SCAN's missed by 12% and HISS's by 11%) and by up to 1.3 in ZnO, though changes over 0.2 eV within a host all had the right sign. Ten widths in GaN were within 11% on average, but their order was unreliable.", "cross_sections": "Missed badly. 30 of 44 got a value. The 16 that release under three times their relaxation energy were off by a median factor of 10, and by up to 10⁵. The other 14 were off by a median factor of about 6,000, and by up to 10¹⁰ or more, nearly all too low, as were all 7 at attractive centres.", "barriers": "Missed. The cross-sections' own had a value for only 11, which missed by 0.02 eV on average, or as much as their size. Of the 16 classical barriers on the curves, 8 were under 0.1 eV, and the rest were 0.12 to 2.3 eV. So a high barrier or a small cross-section here doesn't show that the real capture is slow."}, "known_error": "A random sample, of 69 levels of 25 defects, was repeated in HSE06 in a cell about twice as large, at one k-point. In gaps over 2 eV the levels moved by 0.3% of the gap on average, the relaxation energies by 1.5% of their mean and the barriers by 5% of theirs. In narrower gaps those were 1.3%, 7% and 27%, the last mostly in a few cases. Cross-sections typically moved under twofold, but at worst by over 10⁵ (in Ge). By the later, fuller set of those repeats, about one in nine distances between the minima, and one in seven Huang–Rhys factors, moved by 10% or more. Searching 26 crossings in all coordinates changed their barriers by about 20% of their mean, and lowered 5 by over 0.1 eV. In a small cell, VASP's HSE06 repeated 172 sums of the two relaxation energies to 0.3% of their mean in the wider gaps, and to 0.5% in the narrower. In one more it ended in another electronic state, and was 55% higher. A barrier that rests on an extended curve is rough. Searching 61 defects again, with three times the random moves, found a lower state at 7 of their 183 stable charges (4%).", "definitions": "Q is the mass-weighted distance along the straight line from the higher charge's minimum (x = 0) to the lower's (x = 1). A charge's relaxation energy is its energy at the other's structure above its own minimum. Its phonon energy is from the cell's curvature along Q about that minimum, and its Huang–Rhys factor counts the phonons in its relaxation. A barrier on the curves is the least classical energy at which the two states meet, with the carrier at its band's edge. Tunnelling or a crossing off the line can make a real activation energy far lower, and a repulsive centre's field adds to it. Marcus's is (released − λ)²/4λ, for the mean relaxation energy λ, where the two are within twofold. A capture is inverted if it releases more than the final charge's relaxation energy. Light's energies are vertical ones, between the level and that band's edge. They're given where they lie in the gap and both charges keep the carrier on the defect, and don't show that it glows. A width is at half height, for a Gaussian. It takes one vibration along the line for all those in the cell, and so is narrower than they would give wherever soft and stiff ones both take part. A cross-section is for direct capture by many phonons alone, into one final structure, and is the coefficient over √(3kT/m), with the density-of-states mass. It leaves out capture through excited or hydrogen-like states, other vibrations, Auger capture and light, so a real one can be far larger. The carrier is taken to be in its band, though many oxides trap holes by themselves. A host's atom between the sites, with an empty site beside it, has sometimes just swung aside by about 1 Å, with its bonds whole. A small v is a vacancy.", "notes_with_values_in_HSE06_unless_they_name_another_method": ["In this host HSE06 traps a hole with no defect, about 0.35 eV from its band's edge. So a defect binds one only by as much as its level is deeper than that.", "Some of these results are doubtful; see the notes after them."], "band_gap_eV": {"HSE06": 5.62, "DD-r²SCAN": 6.33, "HISS": 6.49, "r²SCAN": 4.47}, "level_above_valence_band_eV": {"HSE06": 1.55, "DD-r²SCAN": 1.73, "HISS": 2.06, "r²SCAN": 0.65}, "distance_between_the_minima_u½Å": {"HSE06": 6.41, "DD-r²SCAN": 6.4, "HISS": 6.34, "r²SCAN": 6.53}, "longest_move_of_an_atom_Å": {"HSE06": 1.07, "DD-r²SCAN": 1.07, "HISS": 1.06, "r²SCAN": 1.09}, "part_of_each_relaxation_energy_from_ions_beyond_the_cell_eV": 0.29, "states": [{"charge": 0, "net_spin_μB": 0, "structure_in_HSE06": "One O lies between the sites, with 2 O at 1.42 to 1.43 Å. A 7-fold site of Zr is empty, 1.08 Å from the O. A 3-fold site of O is empty, 1.76 Å from the O. The two empty sites are 2.03 Å apart.", "relaxation_energy_eV": {"HSE06": 2.39, "DD-r²SCAN": 2.47, "HISS": 3.06, "r²SCAN": 1.37}, "phonon_energy_meV": {"HSE06": 83, "DD-r²SCAN": 83, "HISS": 92, "r²SCAN": 72}, "Huang_Rhys_factor": {"HSE06": 29.0, "DD-r²SCAN": 30.0, "HISS": 34.0, "r²SCAN": 19.0}}, {"charge": -1, "net_spin_μB": 1, "structure_in_HSE06": "One O lies between the sites, with 1 O at 1.31 Å and 1 Hf at 2.39 Å. A 7-fold site of Zr is empty, 1.61 Å from the O. A 3-fold site of O is empty, 1.08 Å from the O. The two empty sites are 2.03 Å apart.", "relaxation_is_a_rough_one_from_an_extended_curve_in": "HSE06, HISS and r²SCAN", "relaxation_energy_eV": {"HSE06": 4.52, "DD-r²SCAN": 4.3, "HISS": 5.13, "r²SCAN": 3.99}, "phonon_energy_meV": {"HSE06": 32, "DD-r²SCAN": 32, "HISS": 33, "r²SCAN": 31}, "Huang_Rhys_factor": {"HSE06": 130.0, "DD-r²SCAN": 130.0, "HISS": 150.0, "r²SCAN": 120.0}}], "electron_capture": {"reaction": "v_Zr(0) + e⁻ → v_Zr(-1)", "centre": "neutral", "energy_released_eV": {"HSE06": 4.07, "DD-r²SCAN": 4.6, "HISS": 4.43, "r²SCAN": 3.82}, "barrier_rests_on_an_extended_curve_in": "HSE06, DD-r²SCAN, HISS and r²SCAN", "barrier_on_the_curves_eV": {"HSE06": 0.02, "DD-r²SCAN": 0.0, "HISS": 0.05, "r²SCAN": 0.0}, "Marcus's_barrier_eV": {"HSE06": 0.03, "DD-r²SCAN": 0.11, "HISS": 0.01}, "emitted_light_eV": {"DD-r²SCAN": 0.3}, "no_cross_section": "No usable electron–phonon coupling was obtained."}, "hole_capture": {"reaction": "v_Zr(-1) + h⁺ → v_Zr(0)", "centre": "attractive", "energy_released_eV": {"HSE06": 1.55, "DD-r²SCAN": 1.73, "HISS": 2.06, "r²SCAN": 0.65}, "Marcus's_barrier_eV": {"HSE06": 0.26, "DD-r²SCAN": 0.2, "HISS": 0.25}, "absorbed_light_that_frees_the_carrier_eV": {"DD-r²SCAN": 6.03}, "no_cross_section": "No usable electron–phonon coupling was obtained."}, "agreement_between_methods": {"the_level_lies": {"in the gap's lower half": "HSE06, DD-r²SCAN, HISS and r²SCAN"}, "the_lower_barrier_on_the_curves_is": {"the electron's": "HSE06, DD-r²SCAN, HISS and r²SCAN"}, "the_electron's_capture_is": {"not inverted": "HSE06, HISS and r²SCAN", "inverted": "DD-r²SCAN"}, "the_hole's_capture_is": {"not inverted": "HSE06, DD-r²SCAN, HISS and r²SCAN"}, "range_of_λ_among_the_hybrids_as_percent_of_its_mean": 19}, "atoms_in_HSE06": {"orbital_that_takes_the_carrier": "By Löwdin's projections at x = 0.44 and one k-point, which can make like atoms differ, it has 40% on O1 (mostly p), 27% on O2 (mostly p) and 15% on O3 (mostly p), and 2% on the half of the atoms that is furthest from the defect.", "bonds_and_near_distances_that_change_most_Å_from_0_to_-1": ["O2–O1 1.424 → 3.007", "Hf1–O1 3.507 → 2.395", "O2–O3 2.303 → 3.109", "O6–O2 4.047 → 4.483", "O2–O8 4.422 → 4.826", "Hf3–O2 2.228 → 1.976", "Hf2–O2 2.178 → 1.926", "Zr2–O3 2.136 → 2.286", "O3–O1 1.431 → 1.307"], "columns": "atom | place at x = 0, in Å from the defect's middle | move to x = 1, in Å | moments at x = 0 and 1, in μB | Bader charges likewise", "nearest_atoms": ["O1 | -0.57 -0.07 0.40 | 0.23 -0.48 -0.92 | 0.00 0.57 | -0.07 -0.30", "O2 | -0.77 -0.19 1.80 | 0.05 0.07 0.62 | 0.00 0.00 | -0.73 -1.30", "O3 | -1.86 -0.07 -0.23 | 0.26 -0.13 -0.34 | 0.00 0.34 | -0.72 -0.52", "O4 | 1.43 -2.82 -1.08 | -0.01 -0.02 -0.01 | 0.00 0.00 | -1.41 -1.41", "O5 | 1.37 1.94 1.50 | 0.01 0.00 -0.02 | 0.00 0.00 | -1.32 -1.32", "Hf1 | 0.14 -1.88 -2.52 | -0.02 0.05 0.02 | 0.00 0.01 | 2.74 2.75", "Zr1 | 2.66 -1.81 0.29 | -0.02 -0.01 0.00 | 0.00 0.00 | 2.71 2.70", "O6 | -1.38 2.42 -1.23 | 0.01 -0.04 -0.01 | 0.00 0.01 | -1.34 -1.34", "O7 | -1.47 2.37 1.56 | 0.02 -0.03 -0.02 | 0.00 0.00 | -1.32 -1.33", "O8 | 1.57 2.02 -1.23 | 0.00 0.01 -0.01 | 0.00 0.00 | -1.32 -1.32", "O9 | 3.24 -0.13 -0.59 | -0.01 0.01 0.02 | 0.00 0.00 | -1.37 -1.37", "O10 | -1.18 -2.72 -1.10 | -0.03 -0.09 -0.03 | 0.00 0.02 | -1.40 -1.39", "O11 | 1.87 -0.81 1.94 | 0.05 -0.01 0.04 | 0.00 0.00 | -1.37 -1.37", "Zr2 | -2.85 -1.91 0.24 | -0.01 -0.02 0.01 | 0.00 0.02 | 2.73 2.72", "Hf2 | 0.22 -1.89 2.73 | -0.04 0.11 0.03 | 0.00 0.00 | 2.78 2.75", "Hf3 | -2.47 0.96 2.67 | 0.09 -0.05 0.05 | 0.00 0.00 | 2.78 2.76"]}, "curves_in_HSE06": {"columns": "x | Q in u½Å | the cell's energy in eV above its own minimum, of v_Zr(0) | of v_Zr(-1). Brackets mark a point that the curve leaves out, as one charge's electrons are changing their state there or before it, and a dash one that wasn't obtained.", "points": ["-0.23 | -1.46 | 2.665 | (6.665)", "-0.18 | -1.16 | 1.450 | (5.445)", "-0.13 | -0.83 | 0.624 | (4.609)", "-0.10 | -0.61 | 0.307 | (4.277)", "0.00 | 0.00 | 0.000 | (3.803)", "0.11 | 0.71 | 0.229 | 2.977", "0.22 | 1.42 | 0.662 | 2.005", "0.33 | 2.14 | 1.089 | 1.393", "0.44 | 2.85 | 1.445 | 1.011", "0.56 | 3.56 | 1.706 | 0.727", "0.67 | 4.28 | 1.853 | 0.456", "0.78 | 4.99 | 1.945 | 0.212", "0.89 | 5.70 | 2.018 | 0.055", "1.00 | 6.41 | 2.100 | 0.000", "1.18 | 7.56 | 2.346 | 0.178", "1.32 | 8.46 | (2.792) | 0.663", "1.44 | 9.22 | – | 1.469", "1.55 | 9.91 | – | 2.675"]}, "host_crystal": {"primitive_cell_Å": ["0.0000 5.0511 0.0000", "-0.0077 0.0000 5.0781", "5.2654 0.0000 -0.0080"], "supercell_matrix": [[-2, 1, -1], [1, -2, -1], [-1, -2, 1]], "nearest_image_Å": 12.5, "means_over_directions_in_r²SCAN": {"optical_permittivity": 4.88, "static_permittivity": 23.6, "mean_longitudinal_optical_phonon_meV": 83}, "masses_of_one_band_and_valley_in_HSE06": {"electron": {"density_of_states": 1.8, "harmonic_mean": 1.8}, "hole": {"density_of_states": 2.5, "harmonic_mean": 1.7}}}, "notes_on_the_results": {"notes_with_values_in_HSE06_unless_they_name_another_method": ["The search for starts, in HSE06 or r²SCAN, met a state a little under its own lowest v_Zr(0), at this charge or another, in which the host had rearranged further or another defect had formed. That state wasn't taken as a start.", "At the other charge's structure v_Zr(0) has a lower electronic state than the one whose values are given: by 0.89 eV in HSE06 (net spin 2 μB), 1.08 eV in DD-r²SCAN (net spin 2 μB), 1.30 eV in HISS (net spin 2 μB) and 0.54 eV in r²SCAN (net spin 2 μB).", "When the lowest v_Zr(-1) was given a hole, it relaxed to a state 0.45 eV above the lowest v_Zr(0).", "In HSE06, DD-r²SCAN, HISS and r²SCAN an atom moves by over 0.6 Å, so one straight vibration describes the change only roughly.", "In DD-r²SCAN the carrier changes its orbital on the defect between the minima. The curves keep to one orbital, so barriers beyond that change are less sure."]}, "run_times": ["HSE06 relaxation and search for lower electronic states in our DFT code, 4 runs (143 atoms): 25 to 45 s each on one H200.", "HSE06 in our DFT code: both charges' relaxations, the points of both curves, and the searches for lower electronic states (143 atoms): 348 s on one H200.", "HSE06 relaxation of the perfect supercell, and band edges in the primitive cell, in our DFT code (144 atoms): 24 s on one H200.", "HSE06 electron–phonon couplings with the band edges in our DFT code (143 atoms): 61 s on one H200.", "DD-r²SCAN in our DFT code: both charges' relaxations, the points of both curves, and the searches for lower electronic states (143 atoms): 378 s on one H200.", "DD-r²SCAN relaxation of the perfect supercell, and band edges in the primitive cell, in our DFT code (144 atoms): 24 s on one H200.", "HISS in our DFT code: both charges' relaxations, the points of both curves, and the searches for lower electronic states (143 atoms): 410 s on one H200.", "HISS relaxation of the perfect supercell, and band edges in the primitive cell, in our DFT code (144 atoms): 34 s on one H200.", "r²SCAN in our DFT code: both charges' relaxations, the points of both curves, and the searches for lower electronic states (143 atoms): 927 s on 32 vCPUs (AMD EPYC).", "r²SCAN relaxation of the perfect supercell, and band edges in the primitive cell, in our DFT code (144 atoms): 17 s on 32 vCPUs (AMD EPYC)."]}